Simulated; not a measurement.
{"formula": "Sc4Co3Pt", "space_group": "R-3m", "property": "optical response and colour of a metal", "method": {"name": "r²SCAN", "program": "dft", "known_error": "In our tests on 21 metals, its reflectance near 633 nm missed the measured one by 4 percentage points in the median, but by 19 to 28 in copper, TiN and AuAl₂, and in an earlier test by 38 in VN."}, "notes": ["The spectrum is that of independent particles, without local fields or spin–orbit coupling. The free electrons' damping isn't calculated, but taken as 0.1 eV. The transitions between bands are smeared by 0.1 eV, and their lifetimes, which would smooth peaks and dips, are left out.", "A reflectance is a flat surface's at normal incidence, and the colour is that of its mirror reflection in daylight. They and ε are means over polarisations. The film is free-standing and has that mean ε, and the sunlight is AM1.5G. The sphere is far smaller than the wavelength, and a value for a range is a mean over photon energy. The dip is the lowest clear local minimum from 390 to 750 nm, and its place is only rough.", "These are the figures of the magnetic order that is given, and can change much with that order. The plasma energy and colour can be far off if the moments are false.", "The lowest plasmon is taken as the first energy at which ε₁ rises through zero with an ε₂ under 2, or under 5 if that zero is sharp. The strongest peak of energy loss can lie far higher. Over 8 eV ε₁ often grazes zero, so the plasmon can be many eV wide, and another zero could have counted. Its energy hasn't been tested against measurement.", "The remaining notes are on the crystal's structure and ground state.", "r²SCAN can give a metal moments that are too large, or that the real one lacks, and can choose the wrong order."], "caution": "The crystal's structure or ground state is in some doubt; see the notes after the results.", "values": {"unscreened_plasma_energy_of_free_electrons_eV": 4.47, "polarisation_of_plasmon_and_onset": "none, as they are those of the mean ε", "lowest_plasmon_eV": 13.26, "interband_onset_eV": null, "reflectance_percent": {"450 nm": 45, "550 nm": 48, "633 nm": 51, "650 nm": 50}, "permittivity_at_633_nm": {"ε1": 5.1, "ε2": 20}, "dip_in_reflectance": {"wavelength_nm": 470, "reflectance_percent": 44}, "interband_ε2": {"0.5 eV": 6.5, "0.75 eV": 6.2, "1 eV": 12, "1.25 eV": 17, "1.5 eV": 17, "2 eV": 20, "3 eV": 16, "5 eV": 9.8}, "colour_CIELAB": {"L*": 75, "a*": 2, "b*": 4, "C*": 4}, "sunlight_absorbed_by_an_opaque_piece_percent": 49, "daylight_through_a_10_nm_film_percent": 26, "width_of_hyperbolic_range_eV": 0.0, "absorption_of_a_small_sphere_in_water_um2_per_um3": {"400 to 700 nm": 13, "700 to 1350 nm": 6.3}, "mean_interband_ε2_from_800_to_2500_nm": 12}, "structure": {"cell": {"a": 4.505, "c": 22.057}, "sites": [["Sc", "6c", 0, 0, 0.122], ["Sc", "6c", 0, 0, 0.3721], ["Co", "3a", 0, 0, 0], ["Co", "6c", 0, 0, 0.2497], ["Pt", "3b", 0, 0, 0.5]], "relaxed_in": "r²SCAN", "starting_structure": "a guess, made by putting other elements into another crystal's structure, and relaxing or resizing it with learned potentials"}, "ground_state": {"method": "r²SCAN", "program": "dft", "energy_above_hull_meV_per_atom": 0, "magnetic_order": "ferromagnetic"}, "notes_on_the_results": {"notes": ["The free electrons' plasma energy is 4.47 eV (4.4 across c and 4.5 along c). The mean ε₁ first rises through zero at 0.93 eV, but with an ε₂ of 12 that is too damped to count as a plasmon. The lowest zero that is sharp, or has little loss, is the plasmon at 13.26 eV.", "Up to 8 eV, the mean ε₂ of the transitions between bands has a local peak of 20 at 1.9 eV. It is already over 1 at 0.3 eV, the lowest energy that is looked at, so no onset is given. A clear window, in which it stays under 1 just above the plasmon, is looked for only where the plasmon lies under 5 eV.", "Between 0.5 and 5 eV, a small sphere of it in water absorbs with its most prominent peak at 0.87 eV, where its cross-section for each volume is 8.2 μm² per μm³ and ε is −3.6 + 11i for the polarisation that absorbs most. By 5 eV that cross-section has risen further, to 54. The sphere's plasmon needs ε₁ near −3.5 and a small ε₂.", "From 3.30 eV to 3.54 eV, ε₁ is negative for one polarisation and positive for another. But to count as hyperbolic it has to be larger in size than ε₂ in both, and no such range is 0.05 eV wide. Within that stretch it comes nearest at 3.44 eV, where ε is 0.60 + 13i across c and −0.48 + 13i along c.", "The remaining notes are on the crystal's structure and ground state.", "Learned potentials relaxed some other structures of this formula and put them higher, and DFT didn't calculate them, so one may still be lower."]}, "run_times": {"this_property": ["r²SCAN single point with independent-particle optics (8 atoms, 864 k-points, 139 bands, k·p interpolation between the k-points, spin-polarised): 66 s on 16 vCPUs (AMD EPYC)."]}}